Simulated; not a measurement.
{"formula": "Li2BaSi", "space_group": "Pmmn", "property": "band gap", "method": {"name": "HSE06, without phonons or spin–orbit coupling", "program": "dft", "known_error": "In our tests HSE06 closed several narrow gaps, of up to 0.3 eV, and an optical one of 0.75 eV. A zero can also be false where the real crystal has a lower symmetry."}, "caution": "The crystal's structure or ground state is in some doubt; see the notes after the results.", "structure": {"origin_choice": 2, "cell": {"a": 4.665, "b": 6.731, "c": 6.305}, "sites": [["Li", "4e", 0.25, 0.0501, 0.0887], ["Ba", "2a", 0.25, 0.25, 0.5956], ["Si", "2b", 0.25, 0.75, 0.8085]], "relaxed_in": "r²SCAN", "starting_structure": "a measured one from the Crystallography Open Database"}, "values": {"band_gap_eV": 0.0}, "ground_state": {"method": "r²SCAN", "program": "dft", "energy_above_hull_meV_per_atom": 0, "band_gap_eV": 0.0, "magnetic_order": "none"}, "notes_on_the_results": {"notes": ["The valence and conduction bands overlap, by at least 0.08 eV.", "The remaining notes are on the crystal's structure and ground state.", "The ground state's bands, in r²SCAN, touch or overlap only slightly, and that functional can close a real gap."]}, "run_times": {"this_property": ["HSE06 single point with band energies (8 atoms, 72 k-points, bands at 4 k-points): 52 s on 16 vCPUs (AMD EPYC)."]}}